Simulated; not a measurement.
{"formula": "LaAgOS", "space_group": "P4/nmm", "property": "doping limits", "method": {"name": "r²SCAN supercells of the charged native defects, at one k-point, corrected for their size, and set against HSE06's band edges", "program": "VASP 6.6.1, with our DFT code for the band edges and the permittivity, and pydefect 0.10.1 for the correction", "known_error": "Where two crystals' limits differed by 0.75 eV or more, the one with the lower value had reached the higher measured carrier density in 26 of 26 p-type pairs, mostly against three oxides, and 36 of 47 n-type ones, and in wide gaps the limits can be too hopeful by 0.7 eV or more."}, "notes": ["The limits are from vacancies of Ag, La, O and S; interstitial Ag, La, O and S; the antisites O on Ag, O on La, S on Ag, S on La, Ag on O, Ag on S, La on O, La on S, La on Ag and Ag on La. Net charges are in brackets, with any spin. With its electrons paired, each is taken at its usual charges, or, if it has none, at growing charges of both signs, up to one that is too great for it, and beyond 4 only as far as its ions' full charges lead. Unpaired electrons are tried where one of those states has a level for them. A listed state needn't be the defect's stable one anywhere in the gap, and at a high charge may include carriers that the host traps beside it. The supercell has 64 atoms, and its images lie 11.5 Å apart. There, at one mean-value k-point, away from Γ, VASP relaxed 99 defect structures with PBEsol, and then, with r²SCAN, each defect's best at each charge that it held. A relaxation stops, often at its first step in the second functional, once it is predicted to gain under 4 meV more in the first or 8 meV in the second, and that gain is counted. One that runs out of steps may have up to 50 meV left. The size correction (after Kumagai and Oba) uses a static permittivity of 16 to 32 by axis.", "A limit is the Fermi level at which the first of these native defects costs nothing, and says nothing of whether a dopant dissolves or is shallow.", "The remaining notes are on the crystal's structure and ground state.", "r²SCAN puts Cu's and Ag's filled d levels too high, so such a compound's gap is typically 0.6 to 1.1 eV too narrow, and can close."], "caution": "Some of these results are doubtful; see the notes after them.", "structure": {"origin_choice": 2, "cell": {"a": 4.069, "c": 9.1}, "sites": [["Ag", "2a", 0.75, 0.25, 0], ["La", "2c", 0.25, 0.25, 0.3646], ["O", "2b", 0.75, 0.25, 0.5], ["S", "2c", 0.25, 0.25, 0.8081]], "relaxed_in": "r²SCAN", "starting_structure": "a measured one from the Crystallography Open Database"}, "values": {"host_band_gap_eV": 2.38, "p_type_limit_above_valence_band_eV": null, "n_type_limit_below_conduction_band_eV": 1.28, "growth_for_these_limits": "the best for each doping"}, "ground_state": {"method": "r²SCAN", "program": "our DFT code", "energy_above_hull_meV_per_atom": 0, "magnetic_order": "none"}, "notes_on_the_results": {"notes": ["The perfect crystal gains by a distortion that a defect or a carrier set off in another calculation, so it is probably unstable at 0 K, and these numbers are for the undistorted form.", "Aligned by the mean electrostatic potential, HSE06's valence-band top lies 0.46 eV below r²SCAN's, and its conduction-band bottom 0.14 eV above r²SCAN's, whose gap is 1.77 eV with the supercell's settings. The chemical potentials are bounded by the crystal's competing phases, calculated in our DFT code with r²SCAN at 0 K, and by O₂ at 1000 K and 1 bar, with free energies from CODATA and the NIST-JANAF tables. Any lower form of its own formula is ignored.", "p-type limit: not settled, since the whole cell rearranged around one form of interstitial Ag (+), which might pin first. The structures that did settle put it at 0.12 eV or more, counted from the valence-band top into the gap. With the Fermi level at that value, the O vacancy (2+) costs nothing. This is with chemical potentials, counted from the elements at 0 K, of −0.17 eV for Ag, −6.40 eV for La, −2.30 eV for O and −0.04 eV for S, in equilibrium with solid Ag₂S from the Materials Project, solid AgS₂ (structure by analogy) and solid La₂O₂(SO₄) from the Materials Project.", "In that growth, with the Fermi level at the valence-band top, the formation energies, in the order in which the donors would pin it, are −0.24 eV for the O vacancy (2+), 0.50 eV for the S vacancy (2+), 2.03 eV for Ag on O (4+, spin 1/2), 1.67 eV for Ag on O (3+), 1.55 eV for La on Ag (2+), 3.93 eV for La on S (5+), 1.01 eV for S on Ag (+), 4.31 eV for La on S (4+, spin 1/2), 2.38 eV for interstitial Ag (2+, spin 1/2), 4.90 eV for interstitial La (4+, spin 1/2), 1.34 eV for the S vacancy (+, spin 1/2), 1.46 eV for Ag on S (+), 4.53 eV for interstitial La (3+), 6.09 eV for La on O (4+, spin 1/2), 3.08 eV for Ag on O (2+, spin 1/2), 4.84 eV for La on S (3+), 2.19 eV for interstitial Ag (+), 7.94 eV for La on O (3+), 6.92 eV for La on S (2+, spin 1/2), 3.61 eV for La on Ag (+, spin 1/2), 4.58 eV for Ag on O (+) and 9.12 eV for La on S (+, spin 1). Where a defect costs more at a greater charge, by these energies it never takes that charge with the Fermi level in the gap. For a lower form of interstitial La (3+), S on La (+), La on O (+) and La on O (5+) there is only a rough estimate from PBEsol, by which each would pin the Fermi level later. Around the O vacancy (2+), its 4 nearest La (at first 2.38 Å away) move about 0.2 Å outwards, and its 4 nearest O (at first 2.88 Å away) move about 0.15 Å inwards.", "n-type limit: 1.28 eV, counted from the conduction-band bottom into the gap. With the Fermi level there, the Ag vacancy (−) costs nothing. This is in the growth that favours n-type doping most, with chemical potentials, counted from the elements at 0 K, of 0.00 eV for Ag, −5.53 eV for La, −2.86 eV for O and −0.51 eV for S, in equilibrium with elemental Ag, solid La₂O₂S from the Materials Project and solid La₂S₃ from the Materials Project.", "In that growth, with the Fermi level at the conduction-band bottom, the formation energies, in the order in which the acceptors would pin it, are −1.28 eV for the Ag vacancy (−), 0.28 eV for the La vacancy (3−), 0.34 eV for O on Ag (3−), 0.69 eV for interstitial S (2−), 1.78 eV for S on La (5−), 0.85 eV for Ag on La (2−), 0.85 eV for interstitial O (2−), 0.98 eV for O on Ag (2−, spin 1/2), 2.28 eV for S on La (4−, spin 1/2), 3.62 eV for O on La (5−), 3.75 eV for Ag on S (3−, spin 1), 4.13 eV for O on La (3−), 3.34 eV for Ag on S (2−, spin 3/2), 1.67 eV for O on Ag (−), 2.01 eV for interstitial S (−, spin 1/2), 2.28 eV for interstitial O (−, spin 1/2), 3.10 eV for Ag on S (−, spin 1), 3.25 eV for S on La (−), 7.79 eV for O on La (−) and 10.14 eV for La on S (−). Where a defect costs more at a greater charge, by these energies it never takes that charge with the Fermi level in the gap. For a lower form of O on Ag (−), a lower form of O on La (3−), O on La (4−), a lower form of S on La (−) and S on La (3−) there is only a rough estimate from PBEsol, by which each would pin the Fermi level later. Around the Ag vacancy (−), one Ag atom nearby moves 1.4 Å, to lie between two empty sites, and then has 2 S at 2.38 Å.", "O on Ag (+), O on La (+), S on Ag (3+), S on Ag (2+), S on La (3+), S on La (2+), Ag on S (3+) and Ag on S (2+) are left out, since each doesn't hold that charge here, and takes electrons from the valence band or from distant atoms. The S vacancy (2−), the S vacancy (−), Ag on O (−), La on O (−), La on S (3−) and La on S (2−) are left out, since each doesn't hold that charge here, and gives electrons to the conduction band or to distant atoms. Whether a defect holds a charge was tested only in PBEsol or r²SCAN, so a state that is left out might be held with the Fermi level between r²SCAN's band edge and HSE06's. A hole or an electron in a wide orbital that is made of a band's own states is taken to move with that band's edge from r²SCAN to HSE06. The formation energies above include that change, which is 0.46 eV for interstitial Ag (2+, spin 1/2), 0.46 eV for interstitial La (4+, spin 1/2) and 0.46 eV for Ag on O (4+, spin 1/2)."]}, "run_times": {"this_property": ["Our DFT code, r²SCAN single point (8 atoms, 64 k-points): 6 s on 4 vCPUs (AMD EPYC).", "Our DFT code, HSE06 single point (8 atoms, 64 k-points): 19 s on 16 vCPUs (AMD EPYC).", "Our DFT code, r²SCAN single point with band energies (8 atoms, 128 k-points, bands at 4 k-points): 9 s on 4 vCPUs (AMD EPYC).", "Our DFT code, r²SCAN DFPT Γ-point phonons, permittivity and Born charges with their ground state (8 atoms, 100 k-points, further k-points of its own for the field's response): 22 s on 16 vCPUs (AMD EPYC).", "pydefect, finite-size charge corrections, 146 runs: 2 to 3 s each on 4 vCPUs, summing to 5.2 min.", "Its runs, timed or not, include those on the perfect crystal, and any on an element, but not those behind its hull of competing phases."]}}